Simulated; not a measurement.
{"formula": "NdZnB5O10", "space_group": "P2_1/c", "property": "electric field gradients and quadrupole couplings", "method": {"name": "r²SCAN", "program": "our DFT code", "known_error": "In our tests on 74 crystals, 83 quadrupole couplings of various elements lay typically 10% from the measured ones, and within 25% four times in five, though small ones can be far off."}, "notes": ["The gradients are for atoms at rest. Vzz is the tensor's principal value of largest size. A coupling is the size of eQVzz/h, for the isotope's tabulated quadrupole moment Q (Stone, IAEA, INDC(NDS)-0833, 2021). A site's number counts its element's sites in the structure's order.", "Any hyperfine field from the 4f moments of Nd is left out.", "The remaining notes are on the crystal's structure and ground state.", "Nd is calculated as trivalent, with its 4f electrons held in the core, so their moment and levels are left out. Its PAW file is pslibrary's, regenerated with an added f projector that was set by agreement with VASP.", "The gap in r²SCAN is usually too narrow, but the 4f levels that are left out, above all Pr's and Tb's, can really lie inside a wide gap, and make the real one narrower still."], "caution": "Some of these results are doubtful; see the notes after them.", "values": {"sites": {"Nd": {"Vzz_1e21_V_per_m2": null}, "Zn": {"Vzz_1e21_V_per_m2": 5.77, "asymmetry": 0.3, "isotope": "67Zn", "quadrupole_coupling_size_MHz": 17.0, "highest_NQR_line_MHz": 5.02}, "B1": {"Vzz_1e21_V_per_m2": 0.188, "asymmetry": 0.19, "Vzz_axis": "at 39° to its shortest bond (to O)", "isotope": "11B", "quadrupole_coupling_size_MHz": 0.185, "highest_NQR_line_MHz": 0.093}, "B2": {"Vzz_1e21_V_per_m2": 2.54, "asymmetry": 0.35, "Vzz_axis": "at 88° to its shortest bond (to O)", "isotope": "11B", "quadrupole_coupling_size_MHz": 2.49, "highest_NQR_line_MHz": 1.27}, "B3": {"Vzz_1e21_V_per_m2": -0.34, "asymmetry": 0.72, "Vzz_axis": "at 21° to its shortest bond (to O)", "isotope": "11B", "quadrupole_coupling_size_MHz": 0.337, "highest_NQR_line_MHz": 0.182}, "B4": {"Vzz_1e21_V_per_m2": 0.35, "asymmetry": 0.49, "Vzz_axis": "at 83° to its shortest bond (to O)", "isotope": "11B", "quadrupole_coupling_size_MHz": 0.341, "highest_NQR_line_MHz": 0.177}, "B5": {"Vzz_1e21_V_per_m2": 2.61, "asymmetry": 0.18, "Vzz_axis": "at 90° to its shortest bond (to O)", "isotope": "11B", "quadrupole_coupling_size_MHz": 2.56, "highest_NQR_line_MHz": 1.29}, "O1": {"Vzz_1e21_V_per_m2": 8.28, "asymmetry": 0.29, "isotope": "17O", "quadrupole_coupling_size_MHz": 5.13, "highest_NQR_line_MHz": 1.51}, "O2": {"Vzz_1e21_V_per_m2": 8.38, "asymmetry": 0.62, "isotope": "17O", "quadrupole_coupling_size_MHz": 5.19, "highest_NQR_line_MHz": 1.46}, "O3": {"Vzz_1e21_V_per_m2": 5.26, "asymmetry": 0.95, "isotope": "17O", "quadrupole_coupling_size_MHz": 3.26, "highest_NQR_line_MHz": 0.869}, "O4": {"Vzz_1e21_V_per_m2": 8.26, "asymmetry": 0.66, "isotope": "17O", "quadrupole_coupling_size_MHz": 5.11, "highest_NQR_line_MHz": 1.43}, "O5": {"Vzz_1e21_V_per_m2": -7.95, "asymmetry": 0.97, "isotope": "17O", "quadrupole_coupling_size_MHz": 4.92, "highest_NQR_line_MHz": 1.31}, "O6": {"Vzz_1e21_V_per_m2": -7.73, "asymmetry": 0.82, "isotope": "17O", "quadrupole_coupling_size_MHz": 4.78, "highest_NQR_line_MHz": 1.3}, "O7": {"Vzz_1e21_V_per_m2": 7.65, "asymmetry": 0.43, "isotope": "17O", "quadrupole_coupling_size_MHz": 4.73, "highest_NQR_line_MHz": 1.37}, "O8": {"Vzz_1e21_V_per_m2": 8.31, "asymmetry": 0.44, "isotope": "17O", "quadrupole_coupling_size_MHz": 5.14, "highest_NQR_line_MHz": 1.49}, "O9": {"Vzz_1e21_V_per_m2": -6.45, "asymmetry": 0.54, "isotope": "17O", "quadrupole_coupling_size_MHz": 3.99, "highest_NQR_line_MHz": 1.14}, "O10": {"Vzz_1e21_V_per_m2": -10.2, "asymmetry": 0.61, "isotope": "17O", "quadrupole_coupling_size_MHz": 6.33, "highest_NQR_line_MHz": 1.79}}}, "structure": {"cell": {"a": 8.691, "b": 7.604, "c": 12.517, "beta": 130.98}, "sites": [["Nd", "4e", 0.0536, 0.1848, 0.2354], ["Zn", "4e", 0.4871, 0.588, 0.8779], ["B", "4e", 0.0928, 0.6731, 0.6092], ["B", "4e", 0.1548, 0.5964, 0.0027], ["B", "4e", 0.2715, 0.033, 0.0529], ["B", "4e", 0.3502, 0.5805, 0.2644], ["B", "4e", 0.485, 0.1865, 0.9147], ["O", "4e", 0.0278, 0.7236, 0.9878], ["O", "4e", 0.0877, 0.1064, 0.9153], ["O", "4e", 0.1182, 0.5432, 0.8859], ["O", "4e", 0.2068, 0.7152, 0.237], ["O", "4e", 0.2304, 0.5243, 0.6457], ["O", "4e", 0.3174, 0.5363, 0.1347], ["O", "4e", 0.3221, 0.0843, 0.8106], ["O", "4e", 0.3209, 0.6266, 0.5094], ["O", "4e", 0.4328, 0.1517, 0.431], ["O", "4e", 0.4448, 0.1524, 0.1296]], "relaxed_in": "r²SCAN", "starting_structure": "a measured one from the Crystallography Open Database"}, "ground_state": {"method": "r²SCAN", "program": "our DFT code", "energy_above_hull_meV_per_atom": 0, "magnetic_order_without_4f_moments": "none"}, "notes_on_the_results": {"notes": ["In 10²¹ V/m², Vzz comes out as −18.6 (asymmetry 0.33) at Nd. That isn't given as a value, since the 4f electrons are frozen as a round shell, which leaves out their own gradient.", "By Löwdin's projections, B2's p orbital along the axis of Vzz holds 0.53 electrons, and the two across it 0.64 each on average; B4's p orbital along the axis of Vzz holds 0.58 electrons, and the two across it 0.59 each on average; B5's p orbital along the axis of Vzz holds 0.52 electrons, and the two across it 0.63 each on average. These counts move charge from anions to cations, so they compare only between sites with like neighbours, and to about 0.03 electron. In our tests an imbalance of under 0.2 electron followed the gradient poorly.", "Where the asymmetry is near 1, Vzz's sign and axis say little."]}, "run_times": {"this_property": ["Our DFT code, r²SCAN single point with electric field gradients (68 atoms, 75 k-points): 34 s on 16 vCPUs (AMD EPYC).", "Our DFT code, r²SCAN single point (68 atoms, 75 k-points): 55 s on 16 vCPUs (AMD EPYC).", "Together these used 24 vCPU-minutes."]}}